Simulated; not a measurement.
{"formula": "BaO2", "space_group": "I4/mmm", "property": "Seebeck coefficient against doping and temperature", "of": {"carriers": "electrons"}, "method": {"name": "Boltzmann equation at a constant relaxation time, on r²SCAN's bands with spin–orbit coupling", "program": "The DFT code and BoltzTraP2 26.3.1", "known_error": "In our only tests with gaps over 1 eV in r²SCAN, on three oxides and TiCoSb, whose gaps reach 2.2 eV, it fell short of all 14 measured coefficients, typically by a third."}, "notes": ["BoltzTraP2 interpolated the bands from 282 k-points that symmetry leaves distinct, and misses further points near the edges by about 1 meV.", "Each mass is that of one parabolic band with as many electrons and the same conductivity or Seebeck coefficient.", "The values without an axis are for grains of all orientations side by side.", "While one sign of carrier conducts, the coefficient depends on how the relaxation time changes with energy, and not on its length. The second set of values has scattering in proportion to the density of states, which in doped crystals missed measurements by more, nearly always falling short, and sometimes had the wrong sign.", "The highest power factor is sought among the dopings of 10¹⁷ to 10²¹ per cm³ that give the coefficient the carriers' own sign, and leave the Fermi level within 0.5 eV of the gap.", "Doping only moves the Fermi level in the static crystal's bands, which is crude at 10²¹ per cm³. Phonon drag and polarons are left out, and whether the crystal can be so doped or so heated isn't calculated.", "The remaining notes are on the crystal's structure and ground state.", "The gap in r²SCAN is typically 20 to 30% too narrow, by our tests."], "caution": "Some of these results are doubtful; see the notes after them.", "values": {"net_doping_per_cm3": [1e+18, 1e+19, 1e+20, 1e+21], "seebeck_coefficient_microvolt_per_K": {"300 K": [-441, -247, -88, null], "600 K": [-530, -334, -152, null], "900 K": [-584, -386, -197, null]}, "seebeck_coefficient_with_scattering_by_density_of_states_microvolt_per_K": {"300 K": [-392, -204, -62, null], "600 K": [-484, -289, -116, null], "900 K": [-537, -340, -157, null]}, "seebeck_coefficient_by_axis_microvolt_per_K": {"a": {"300 K": [-441, -248, -88, null], "600 K": [-531, -334, -152, null], "900 K": [-584, -386, -197, null]}, "c": {"300 K": [-440, -247, -87, null], "600 K": [-529, -333, -150, null], "900 K": [-582, -384, -195, null]}}, "conductivity_over_relaxation_time_1e18_per_ohm_m_s": {"300 K": [0.049, 0.49, 4.9, null], "600 K": [0.049, 0.49, 4.8, null], "900 K": [0.048, 0.48, 4.8, null]}, "conductivity_over_relaxation_time_by_axis_1e18_per_ohm_m_s": {"a": {"300 K": [0.065, 0.65, 6.4, null], "600 K": [0.064, 0.64, 6.4, null], "900 K": [0.064, 0.64, 6.3, null]}, "c": {"300 K": [0.018, 0.18, 1.8, null], "600 K": [0.018, 0.18, 1.8, null], "900 K": [0.018, 0.17, 1.7, null]}}, "fermi_level_above_the_conduction_band_bottom_eV": {"300 K": [-0.07, 0.0, 0.11, null], "600 K": [-0.19, -0.06, 0.1, null], "900 K": [-0.33, -0.15, 0.06, null]}, "conductivity_mass_in_electron_masses": {"300 K": [0.57, 0.57, 0.58, null], "600 K": [0.58, 0.58, 0.58, null], "900 K": [0.58, 0.58, 0.59, null]}, "seebeck_mass_in_electron_masses": {"300 K": [0.66, 0.66, 0.67, null], "600 K": [0.67, 0.67, 0.67, null], "900 K": [0.67, 0.67, 0.67, null]}, "highest_power_factor_over_relaxation_time_1e10_W_per_m_K2_s": {"300 K": 4.0, "600 K": 11, "900 K": 21}, "doping_at_that_power_factor_per_cm3": {"300 K": 5e+19, "600 K": 1e+20, "900 K": 3e+20}, "seebeck_coefficient_at_that_power_factor_microvolt_per_K": {"300 K": -130, "600 K": -129, "900 K": -129}, "gap_of_these_bands_eV": 2.68}, "structure": {"cell": {"a": 3.81, "c": 6.858}, "sites": [["Ba", "2a", 0, 0, 0], ["O", "4e", 0, 0, 0.3921]], "relaxed_in": "r²SCAN", "starting_structure": "a measured one from the Crystallography Open Database"}, "ground_state": {"method": "r²SCAN", "program": "dft", "energy_above_hull_meV_per_atom": 0, "magnetic_order": "none"}, "notes_on_the_results": {"notes": ["The bands have a gap of 2.68 eV, against a gap of 2.69 eV without spin–orbit coupling.", "Within 0.3 eV of their bottom, the conduction bands have minima at the zone-boundary point k = (0, 0, 1) (one valley). Here k is in the reciprocal axes of the conventional cell. Valleys with a barrier of under 15 meV between them count as one.", "A null Seebeck coefficient at one doping is where the Fermi level would lie over 0.5 eV beyond the gap, which wasn't calculated.", "The remaining notes are on the crystal's structure and ground state.", "Learned potentials relaxed some other structures of this formula and put them higher, and DFT didn't calculate them, so one may still be lower."]}, "run_times": {"this_property": ["r²SCAN+SOC single point with band energies, 3 runs (3 atoms, 200 k-points): from 8 s (bands at 35 k-points) to 32 s (bands at 191 k-points) on 4 vCPUs (AMD EPYC), summing to 55 s.", "BoltzTraP2, band interpolation and Boltzmann transport (3 atoms, 3 bands, 282 irreducible k-points): 10 s on 4 vCPUs (Intel Xeon).", "BoltzTraP2, band interpolation and search for valleys (3 atoms, 3 bands, 282 irreducible k-points): 5 s on 4 vCPUs (Intel Xeon).", "Together these used 4.7 vCPU-minutes."]}}